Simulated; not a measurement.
{"formula": "CaAl2O4", "space_group": "Pnma", "property": "band gap", "method": {"name": "HSE06, without phonons or spin–orbit coupling, but for the values that name the coupling", "program": "dft"}, "notes": ["The remaining notes are on the crystal's structure and ground state.", "The measured crystal that matches it was made under high pressure, and may be only metastable at normal pressure.", "A real form can lie above another if it is made at high pressure or temperature. DFT can also misrank two forms, as r²SCAN puts rutile above anatase, and hcp Co above bcc."], "caution": "The crystal's structure or ground state is in some doubt; see the notes after the results.", "structure": {"cell": {"a": 8.906, "b": 2.867, "c": 10.312}, "sites": [["Ca", "4c", 0.2421, 0.25, 0.1559], ["Al", "4c", 0.0617, 0.25, 0.3891], ["Al", "4c", 0.0814, 0.25, 0.8973], ["O", "4c", 0.0774, 0.25, 0.5719], ["O", "4c", 0.2967, 0.25, 0.8466], ["O", "4c", 0.3857, 0.25, 0.5196], ["O", "4c", 0.4738, 0.25, 0.2845]], "relaxed_in": "r²SCAN", "starting_structure": "a measured one from the Crystallography Open Database"}, "values": {"band_gap_eV": 6.75, "gap_type": "direct", "valence_top_at": "Γ", "conduction_bottom_at": "Γ", "least_direct_gap_eV": 6.75, "band_gap_with_spin_orbit_eV": 6.75}, "ground_state": {"method": "r²SCAN", "program": "dft", "energy_above_hull_meV_per_atom": 31, "band_gap_eV": 5.47, "magnetic_order": "none"}, "notes_on_the_results": {"notes": ["Spin–orbit coupling doesn't change the gap in r²SCAN on this structure, and so is taken not to change HSE06's.", "The remaining notes are on the crystal's structure and ground state.", "The crystal lies 31 meV per atom above another structure of this formula, one from the Materials Project in space group P2_1/m."], "on_the_method": {"known_error": "In our tests on 19 crystals other than halides to which it gave over 6 eV, HSE06 missed the measured gap, mostly an edge of absorption, by 0.65 eV on average, and was usually too narrow."}}, "run_times": {"this_property": ["HSE06 single point (28 atoms, 24 k-points): 37 s on 16 vCPUs (AMD EPYC).", "r²SCAN+SOC single point with band energies (28 atoms, 40 k-points, with a search for the band edges): 4.8 min on 16 vCPUs (AMD EPYC).", "Together these used 86 vCPU-minutes.", "Of these, the runs added for a study of the band edges with spin–orbit coupling used 77 vCPU-minutes."]}}